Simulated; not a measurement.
{"formula": "RhPtAu2", "space_group": "P4mm", "property": "relaxed structure and formation energy", "method": {"name": "r²SCAN", "program": "dft", "known_error": "On alloys and other crystals with few anions or none in our tests, it missed measured formation enthalpies by 0.05 eV per atom and volumes by 1.5% on average. Its competing phases and elements may have used any of our builds. Put on one zero, their energies agreed within 0.13 meV per atom in nine of ten, but about one magnetic run in fifty ended in another state."}, "notes": ["A learned potential took the relaxation's first steps, and DFT finished it. No distortion of lower symmetry was looked for, except any that an order of spins or orbitals brings, so the crystal may be unstable against one.", "The values with spin–orbit coupling rest on a further run, with no atom moved and the spins started along c. All the others leave it out.", "The hull is built from a list of measured and predicted phases of these elements, in the same method. Most of those were relaxed by a learned potential and then loosely by DFT, which in a few left the potential's cell as it was.", "In our tests the cohesive energies of 22 transition metals missed by 0.4 eV per atom on average, and a compound carries its elements' errors in proportion.", "The states at the Fermi level are averaged over about 0.1 eV.", "A label such as Au1 counts that element's sites, in the structure's order.", "The formation energy is relative to fcc Rh, fcc Pt and fcc Au.", "Our list of phases has no other structure of this formula, so none was compared.", "The magnetic orders were compared without spin–orbit coupling, which is strong on Rh, and can change which is lowest.", "r²SCAN can give a metal moments that are too large, or that the real one lacks, and can choose the wrong order."], "structure": {"cell": {"a": 2.815, "c": 8.118}, "sites": [["Rh", "1a", 0, 0, 0], ["Pt", "1b", 0.5, 0.5, 0.2242], ["Au", "1a", 0, 0, 0.4824], ["Au", "1b", 0.5, 0.5, 0.7508]], "relaxed_in": "r²SCAN", "before_relaxation": {"source": "a calculated one from the Alexandria database", "space_group": "P4mm", "cell": {"a": 2.841, "c": 8.186}, "sites": [["Rh", "1a", 0, 0, 0], ["Pt", "1b", 0.5, 0.5, 0.2239], ["Au", "1a", 0, 0, 0.4817], ["Au", "1b", 0.5, 0.5, 0.7502]]}}, "values": {"formation_energy_eV_per_atom": 0.049, "energy_above_hull_meV_per_atom": 64, "cohesive_energy_eV_per_atom": 4.44, "band_gap_eV": 0.0, "states_at_fermi_level_per_eV_per_atom": 0.62, "unenhanced_sommerfeld_coefficient_mJ_per_K2_per_mol_of_atoms": 1.45, "density_g_per_cm3": 17.86, "volume_Å3_per_atom": 16.09, "magnetic_order": "antiferromagnetic", "kind_of_order_is_decided_in_this_method": true, "net_moment_μB_per_formula_unit": 0.0, "formation_energy_with_spin_orbit_eV_per_atom": 0.043, "band_gap_with_spin_orbit_eV": 0.0, "states_at_fermi_level_with_spin_orbit_per_eV_per_atom": 0.65, "dimensions_of_bonding": 3, "is_polar": true, "nearest_neighbours_Å": {"Rh–Pt": 2.7, "Au–Au": 2.82}, "neighbours": {"Rh": "4 Pt at 2.70 Å, 4 Rh at 2.82 Å and 4 Au at 2.84 Å [cuboctahedron]", "Pt": "4 Rh at 2.70 Å, 4 Pt at 2.82 Å and 4 Au at 2.89 Å [cuboctahedron]", "Au1": "8 Au (4 at 2.82 and 4 at 2.95 Å) and 4 Pt at 2.89 Å [cuboctahedron]", "Au2": "8 Au (4 at 2.82 and 4 at 2.95 Å) and 4 Rh at 2.84 Å [cuboctahedron]"}, "lowest_mixture_of_other_formulas": [{"formula": "RhPt", "space_group": "I4_1/amd", "share_of_atoms": 0.5, "formation_energy_eV_per_atom": -0.029, "structure_is_from": "Alexandria"}, {"formula": "Au", "share_of_atoms": 0.5}], "energy_above_that_mixture_meV_per_atom": 64}, "run_times": {"relaxation_and_ground_state": ["The learned potential PET-MAD, first guess at the structure, which DFT may not use (4 atoms): 12 s on 4 vCPUs (Intel Xeon).", "r²SCAN single point, 13 runs: from 5 s (4 atoms, 486 k-points, light settings) to 66 s (8 atoms, 294 k-points, spin-polarised, light settings) on 4 vCPUs, summing to 3.5 min.", "r²SCAN single point, 5 runs (spin-polarised): from 19 s (8 atoms, 1,600 k-points) to 92 s (16 atoms, 256 k-points, light settings) on 16 vCPUs, summing to 3.5 min.", "r²SCAN relaxation, 2 runs (4 atoms, 588 k-points, spin-polarised): 19 s (6 steps) and 32 s (5 steps) on 4 vCPUs.", "r²SCAN relaxation, 2 runs (4 atoms, spin-polarised, 6 steps): 25 s (3,240 k-points) and 28 s (3,200 k-points) on 16 vCPUs (AMD EPYC).", "r²SCAN single point with band energies (8 atoms, 1,600 k-points, bands at 198 k-points, spin-polarised): 34 s on 16 vCPUs (AMD EPYC).", "r²SCAN single point with density of states (8 atoms, 162 k-points, 1,296-point k-mesh for the density of states, spin-polarised): 13 s on 16 vCPUs (AMD EPYC).", "r²SCAN+SOC single point with density of states (8 atoms, 162 k-points, 1,296-point k-mesh for the density of states): 28 s on 16 vCPUs (AMD EPYC).", "Together these used 1.8 vCPU-hours."]}}